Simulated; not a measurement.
{"formula": "CoPaF6", "space_group": "R-3", "property": "band gap", "method": {"name": "HSE06, without phonons or spin–orbit coupling", "program": "dft", "known_error": "We have no test on such magnets, and in our tests on four magnetic dioxides of actinides HSE06 missed the measured gap by 0.3 eV on average."}, "notes": ["The least direct gap is taken within one spin.", "Excitations within a partly filled d shell can absorb light far below this gap.", "Spin–orbit coupling, which is left out, splits a partly filled f shell, and may change this gap markedly.", "Coordinates of k are in the reciprocal axes of the conventional cell.", "The remaining notes are on the crystal's structure and ground state.", "Few compounds of Pa have been made, so a missing competing phase is likelier than usual.", "A partly filled 5f shell has several states in r²SCAN, and a calculation can end in one that is up to 0.1 eV per atom above the lowest, with another gap and another ranking of the magnetic orders.", "r²SCAN puts the filled 5f levels of protactinium too high and the empty ones too low, so the real gap may be much wider than r²SCAN's, as it was by 1.5 to 2 eV in our tests of three dioxides.", "r²SCAN+U can choose the wrong magnetic order, or give one to a crystal that really has none."], "caution": "The crystal's structure or ground state is in some doubt; see the notes after the results.", "values": {"band_gap_eV": 3.11, "gap_type": "between opposite spins", "valence_top_at": "zone-boundary point k = (0, 0, 1.5)", "conduction_bottom_at": "zone-boundary point k = (0.5, 0, 0.5)", "least_direct_gap_eV": 3.82, "least_direct_gap_at": "zone-boundary point k = (0, 0, 1.5)", "band_gap_with_spin_orbit_eV": null, "sizes_of_the_largest_moments_within_atomic_spheres_μB": {"Co": 2.66, "Pa": 0.81}}, "structure": {"cell": {"a": 5.53, "c": 14.674}, "sites": [["Co", "3a", 0, 0, 0], ["Pa", "3b", 0, 0, 0.5], ["F", "18f", 0.0157, 0.3867, 0.7465]], "relaxed_in": "r²SCAN+U (U = 2.3 eV on Co)", "starting_structure": "a calculated one from the Alexandria database"}, "ground_state": {"method": "r²SCAN+U", "program": "dft", "energy_above_hull_meV_per_atom": 77, "band_gap_eV": 1.18, "band_gap_with_spin_orbit_eV": 1.01, "magnetic_order": "ferromagnetic"}, "notes_on_the_results": {"notes": ["The valence top is in the majority spin, and the conduction bottom in the other.", "HSE06 with spin–orbit coupling isn't set up here for magnets. The change that the coupling makes in r²SCAN+U would leave a gap of 2.94 eV, but what it does to this partly filled shell there needn't hold in HSE06.", "The remaining notes are on the crystal's structure and ground state.", "The crystal's relaxation began in space group P-1 with 8 atoms in the primitive cell, and ended within 0.03 Å of the higher symmetry of space group R-3.", "The lowest calculated mixture of competing phases rests on the fitted energy of Co, with which that metal's compounds are usually off by 0.1 eV for each of its atoms, and seldom by over 0.3. Alloys and other metal-rich compounds of Co are left out in r²SCAN+U, and one of them might lower the mixture.", "The ground state's moments on protactinium are the spins alone, without the orbital moments that spin–orbit coupling brings. The real moments on protactinium, and their order, may be quite different, or they may vanish."]}, "run_times": {"this_property": ["HSE06 single point with band energies, 2 runs (8 atoms, 60 k-points, bands at 6 k-points, spin-polarised): 90 s to 2.9 min each on 16 vCPUs.", "PBEsol+U single point, 2 runs (8 atoms, 3×3×3 k-mesh, spin-polarised): 4 to 83 s each on 4 vCPUs.", "PBEsol+U search for the lowest filling of the orbitals (8 atoms, 3×3×3 k-mesh, spin-polarised, light settings): 69 s on 4 vCPUs (Intel Xeon).", "Together these used 80 vCPU-minutes."]}}